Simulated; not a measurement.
{"formula": "RhTe", "space_group": "P6_3/mmc", "property": "phonon-limited electrical resistivity", "method": {"name": "Harmonic phonons and their coupling to the electrons by linear response in r²SCAN, without spin–orbit coupling, and then the Boltzmann equation, whose result our own script scales to the converged plasma energy", "program": "dft", "known_error": "In our tests it gave 0.35 to 1.6 times the measured resistivities of 37 compounds, and typically 0.85 times."}, "notes": ["The mesh of phonons stands for a supercell 11 Å wide. The electrons' smearing of 0.4 eV, with which the phonons were calculated, can hide a weak charge-density wave. For the sums over the Fermi surface, the phonons and their coupling were interpolated onto a much denser mesh.", "The resistivity that is given without an axis is the inverse of the conductivity's mean over directions, the mean free path is a mean too, and the plasma energy a root mean square.", "In our tests on 20 superconductors, λ in r²SCAN was typically 1.5 times the value inferred from experiment.", "The remaining notes are on the crystal's structure and ground state.", "A real form can lie above another if it is made at high pressure or temperature. DFT can also misrank two forms, as r²SCAN puts rutile above anatase, and hcp Co above bcc."], "caution": "Some of these results are doubtful; see the notes after them.", "structure": {"cell": {"a": 4.021, "c": 5.708}, "sites": [["Rh", "2a", 0, 0, 0], ["Te", "2c", "1/3", "2/3", 0.25]], "relaxed_in": "r²SCAN", "starting_structure": "a measured one from the Crystallography Open Database"}, "values": {"resistivity_300K_microohm_cm": 25, "resistivity_by_axis_300K_microohm_cm": {"a": 27, "c": 21}, "resistivity_rise_300K_percent_per_K": 0.35, "resistivity_77K_microohm_cm": 4.8, "resistivity_of_8nm_wire_along_best_of_three_axes_300K_microohm_cm": 31, "current_weighted_mean_free_path_300K_nm": 4.6, "drude_lifetime_300K_fs": 6.1, "electronic_thermal_conductivity_by_wiedemann_franz_300K_W_per_m_K": 30, "plasma_energy_eV": 5.7, "plasma_energy_by_axis_eV": {"a": 5.2, "c": 6.7}, "root_mean_square_fermi_speed_1e6_m_per_s": 0.65, "states_of_both_spins_at_fermi_level_per_eV_per_atom": 0.58, "electron_phonon_coupling_lambda": 0.64, "transport_electron_phonon_coupling": 0.72, "phonon_energy_below_which_half_of_the_transport_coupling_lies_meV": 12, "phonon_energy_below_which_half_of_the_resistivity_at_77K_lies_meV": 10}, "ground_state": {"method": "r²SCAN", "program": "dft", "energy_above_hull_meV_per_atom": 54, "magnetic_order": "none"}, "notes_on_the_results": {"notes": ["In μΩ cm, the resistivity is 1207 times the transport coupling, λ_tr, over the square of the plasma energy in eV, times 0.98 for how fully 300 K excites the phonons, and times 0.94 for the rest: the current favours the states that scatter least, and the bands change within kT of the Fermi level. The rise with temperature and the value at 77 K are by Ziman's formula, which at 77 K lay 10 to 80% above the full Boltzmann equation in our tests.", "The wire is a square one along c, the best of three directions at right angles, whose walls scatter every electron diffusely. Wires in other directions may differ: in our two tests on cubic metals, they gave up to 7% more in NiAl, and about twice as much in ReO₃.", "The mean free path isn't scaled to the converged plasma energy, and its convergence with the mesh for the Fermi surface wasn't checked. With an eighth of the points on the mesh for the Fermi surface, the resistivity comes out 1% lower, and the wire's differs by 1%. The full mesh's density of states is within 3% of the converged one. The phonons' own mesh wasn't refined. At q = (0.5, 0, 0) and q = (0.5, 0, 0.5) in the reciprocal axes of the cell that is given, where a distortion would double the primitive cell, the phonons are merely interpolated, so an instability there could be missed.", "The remaining notes are on the crystal's structure and ground state.", "The crystal lies 54 meV per atom above another structure of this formula, one built by analogy with a form of Rh₂SnTe, in space group P2_1/c."]}, "run_times": {"this_property": ["r²SCAN single point (4 atoms, 144 k-points): 4 s on 4 vCPUs (Intel Xeon).", "r²SCAN relaxation (4 atoms, 567 k-points, 3 steps): 7 s on 4 vCPUs (AMD EPYC).", "r²SCAN relaxation (4 atoms, 3,468 k-points, 3 steps): 8 s on 16 vCPUs (AMD EPYC).", "r²SCAN DFPT electron–phonon coupling with its ground state, Boltzmann resistivity and Eliashberg equations (4 atoms, 486 k-points, 18-point q-mesh, 9,216-point fine k- and q-mesh): 6.2 min on 16 vCPUs (AMD EPYC).", "Together these used 1.7 vCPU-hours."]}}